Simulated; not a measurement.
{"formula": "Cs2PdSe8", "space_group": "I4_1/acd", "property": "relaxed structure and ground state", "method": {"name": "r²SCAN-L", "program": "VASP 6.6.1", "in_general": "The crystal is relaxed with density functional theory in VASP, a plane-wave PAW code, using r²SCAN-L, a meta-GGA functional that takes the density's Laplacian in place of the orbitals' kinetic energy, with spin. DFT starts from a learned potential's guess (PET-MAD or PET-OMat) where that lies near the starting structure, and from the starting structure too where the guess goes far. A few collinear magnetic orders are tried wherever a moment survives, and the relaxation keeps the starting symmetry unless such an order lowers it. All this is at 0 K, for perfectly ordered crystals, without zero-point energy, spin–orbit coupling, a Hubbard U or long-range dispersion forces. VASP gives the energies, forces and stresses, and our own optimiser moves the atoms and the cell, with the stress corrected for the finite cutoff. With moments it converges badly in VASP at these settings. In our tests on 16 small magnets a tenth of its runs failed, and only four crystals had a result after four or more hours on 16 CPUs. Four elements that it doesn't take here converged in it to energies that seem too low by over 0.1 eV per atom, and a compound could do the same.", "caveats": ["In our tests this functional took one or more elements, which it isn't run on, to energies that seem too low by over 0.1 eV per atom. A compound could do the same."]}, "values": {"volume_Å3_per_atom": 34.64, "density_g_per_cm3": 4.37, "formation_energy_eV_per_atom": -0.565, "band_gap_eV": 1.29, "least_direct_gap_eV": 1.29, "magnetic_order": "none"}, "structure": {"origin_choice": 2, "cell": {"a": 15.245, "c": 13.117}, "sites": [["Cs", "16f", 0.1157, 0.3657, 0.125], ["Pd", "8a", 0, 0.25, 0.375], ["Se", "32g", 0.0307, 0.0911, 0.8842], ["Se", "32g", 0.0919, 0.0038, 0.3414]], "relaxed_in": "r²SCAN-L", "starting_structure": "a calculated one from the Materials Project", "before_relaxation": {"space_group": "I4_1/acd", "origin_choice": 2, "cell": {"a": 15.221, "c": 13.165}, "sites": [["Cs", "16f", 0.1156, 0.3656, 0.125], ["Pd", "8a", 0, 0.25, 0.375], ["Se", "32g", 0.0289, 0.0917, 0.8841], ["Se", "32g", 0.0928, 0.0047, 0.3404]]}}, "notes_on_the_results": {"notes": ["Relaxed Cs₂PdSe₈: space group I4_1/acd, 44 atoms in the primitive cell, 34.64 Å³ per atom, 4.37 g/cm³", "Neighbours: Cs has 10 Se at 3.67 to 4.23 Å and 2 Pd at 4.12 Å [2 more Se at 4.69 Å]. Pd has 4 Se at 2.47 Å [PdSe₄ square]. Se1 has 1 Se at 2.36 Å, 1 Pd at 2.47 Å (Se–Se–Pd 113°) and 3 Cs (1 at 3.67, 1 at 3.70 and 1 at 3.92 Å). Se2 has 2 Se at 2.36 and 2.40 Å (105° apart) and 2 Cs at 3.83 and 4.23 Å.", "Formation energy: −0.565 eV per atom, from bcc Cs (space group Im-3m), fcc Pd (space group Fm-3m, ferromagnetic in r²SCAN-L, unlike the real metal) and trigonal Se (space group P3_121).", "Magnetism: no moments survive from a start with parallel spins.", "Band gap (r²SCAN-L): 1.29 eV, direct, at the zone-boundary point k = (1, 0, 0). Here k is in the reciprocal axes of the conventional cell."]}, "run_times": {"this_calculation": ["The learned potential PET-MAD, first guess at the structure, which DFT may not use (44 atoms): 11 s on 4 vCPUs (Intel Xeon).", "VASP, r²SCAN-L single point, 2 runs (44 atoms): 30 min (4 k-points, spin-polarised, light settings) and 55 min (3×3×3 k-mesh) on 16 vCPUs (AMD EPYC).", "The learned potential PET-OMat, finite-difference Hessian to precondition DFT's relaxation (44 atoms): 11 s on 4 vCPUs (AMD EPYC).", "VASP, r²SCAN-L relaxation (44 atoms, 4 k-points, 5 steps): 72 min on 16 vCPUs (AMD EPYC).", "VASP, r²SCAN-L single point with band energies (44 atoms, 2×2×2 k-mesh, bands at 13 k-points): 78 min on 16 vCPUs (AMD EPYC).", "Together these used 63 vCPU-hours."]}}